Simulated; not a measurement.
{"formula": "ZrSe2", "space_group": "P-3m1", "property": "relaxed structure and ground state", "method": {"name": "r²SCAN+D3", "program": "dft", "in_general": "The crystal is relaxed with density functional theory in a plane-wave PAW code, using r²SCAN+D3, with spin. That is r²SCAN, a meta-GGA functional, with the D3(BJ) correction for dispersion forces. DFT starts from a learned potential's guess (PET-MAD or PET-OMat) where that lies near the starting structure, and from the starting structure too where the guess goes far. A few collinear magnetic orders are tried wherever a moment survives, and the relaxation keeps the starting symmetry unless such an order lowers it. All this is at 0 K, for perfectly ordered crystals, without zero-point energy, spin–orbit coupling or a Hubbard U. D3 adds an attraction between pairs of atoms, whose strength goes by their elements and their numbers of neighbours. It is used with Becke–Johnson damping and without its three-body term. D4 has one, but its pair terms differ too, since they depend on charges and have other fitted numbers. In the binding between layers, chains or molecules, that difference outweighed the triples in about half of 38 crystals that we compared. For some elements the pairs' strength can change abruptly with the number of neighbours, which put steps of up to 75 meV per atom in the energies of their measured crystals as we scaled the cells. Such steps turned up with Cr, Mn, Fe, Co, Ni, Ge, Mo, Tc, Ru, Pd, In, Sn, W, Re, Tl and Pb, though seldom with some of them."}, "values": {"volume_Å3_per_atom": 25.52, "density_g_per_cm3": 5.4, "formation_energy_eV_per_atom": -1.572, "band_gap_eV": 0.6, "least_direct_gap_eV": 1.34, "magnetic_order": "none"}, "structure": {"cell": {"a": 3.785, "c": 6.171}, "sites": [["Zr", "1a", 0, 0, 0], ["Se", "2d", "1/3", "2/3", 0.2539]], "relaxed_in": "r²SCAN+D3", "starting_structure": "a calculated one from the Materials Project", "before_relaxation": {"space_group": "P-3m1", "cell": {"a": 3.811, "c": 6.4}, "sites": [["Zr", "1a", 0, 0, 0], ["Se", "2d", "1/3", "2/3", 0.2441]]}}, "notes_on_the_results": {"notes": ["Relaxed ZrSe₂: space group P-3m1, 3 atoms in the primitive cell, 25.52 Å³ per atom, 5.40 g/cm³", "Neighbours: Zr has 6 Se at 2.69 Å [ZrSe₆ octahedron]. Se has 3 Zr at 2.69 Å. The shortest Zr–Zr distance is 3.78 Å.", "The strongest bonds, judged by their lengths, form layers, and the shortest contact between those is Se–Se at 3.74 Å.", "Formation energy: −1.572 eV per atom, from ω-Zr (space group P6/mmm; r²SCAN+D3 puts this form 16 meV per atom lower than hcp Zr) and trigonal Se (space group P3_121).", "Magnetism: no moments survive from a start with parallel spins.", "Band gap (r²SCAN+D3): 0.60 eV, indirect, from Γ to L. The least direct gap is 1.34 eV, at Γ."]}, "run_times": {"this_calculation": ["r²SCAN+D3 single point, 2 runs (3 atoms): 2 s (576 k-points) and 4 s (144 k-points, spin-polarised) on 4 vCPUs (AMD EPYC).", "r²SCAN+D3 relaxation, 2 runs (3 atoms): 13 s (288 k-points, 8 steps) and 13 s (576 k-points, 2 steps) on 4 vCPUs.", "r²SCAN+D3 single point with band energies, 3 runs (3 atoms, 320 k-points): from 2 s (bands at 33 k-points) to 3 s (bands at 12 k-points) on 4 vCPUs, summing to 8 s.", "s-dftd3, D3 dispersion energies at several volumes (3 atoms): 1 s on 4 vCPUs (AMD EPYC).", "Together these used 2.7 vCPU-minutes."]}}